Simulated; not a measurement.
{"step": "SiClCH3* → CH3* + SiCl*", "face": "C49-TiSi₂(021)", "about": "Part of a network of reactions for the thermal atomic layer deposition of TiSi2 on itself. The slab was cut from the crystal at rev-vdW-DF2's lattice (a = 3.537, b = 13.585, c = 3.572 Å), and is 8.6 Å thick, with its lowest 56% of atoms held and Si outermost. In rev-vdW-DF2 it had the lowest surface energy, by only 0.1%, of 34 endings of 9 low-index faces that aren't polar, each in its smallest cell, at chemical potentials midway between those of the film's equilibria with its two neighbouring solids. In rev-vdW-DF2's tests of this slab with Cl, CO and an adatom, a finer k-mesh than the energies' moved an energy of adsorption by up to 0.010 eV (0.7%), a wider cell (where the site was the same) by 0.01 eV (0.8%), and more held layers by 0.04 eV (3.3%), where the percentages are of those energies' mean size. By rev-vdW-DF2's static energies this ending would take up more Si even at the film's Si-poor limit, so a lone fragment here binds to a face that would probably be partly covered. The solid TiSi2 of a cycle's reactions is the usual form, against which this one's static energy is -0.015 eV an atom in rev-vdW-DF2. The film is taken to be this form of the crystal, though it may grow in another, or be amorphous.", "method": "Plane-wave PAW DFT in our DFT code. rev-vdW-DF2 made the structures and vibrations, from starts that learned potentials proposed, and r²SCAN+rVV10, optB88-vdW and RPBE are single points on those structures. optB88-vdW is close kin to rev-vdW-DF2, so their agreement shows little, and RPBE has no dispersion, so it binds large fragments too weakly. A star marks what is adsorbed. Each fragment is alone in its cell on a clean face, where a film that grows is crowded and rough. Energies are electronic, with no zero-point energy unless they say so. The slab is Ti30Si60, with its lowest 50 atoms held, in a cell of 1.36 nm² by 25 Å, with a dipole correction. Its k-mesh is 2×2 shifted for structures and 3×3 for energies, which are extrapolated from a Gaussian smearing of 0.2 eV. Each energy had a search for lower electronic states. rev-vdW-DF2's also tested for a magnet, and the other methods have spin only where it found one. Wavenumbers are with the slab held still, so by the reduced mass the stretch of a bond to one of its atoms is too low, by up to about half where that atom is much the lighter. Reactants and products are each at their lowest found, and apart, from runs that aren't among those timed here. Atoms count as bonded within 1.22 times the sum of their covalent radii plus 0.1 Å, and hollows of different stacking aren't told apart.", "search": "The learned potential PET-MAD began 18 scans and 40 guesses with the bonds half made, and refined the lowest, which it also tried at 24 other places. Another learned potential climbed from 32 copies of the lowest tops. DFT tried 2 of the lowest paths, and a lower one may exist. Moves between sites and conformers are taken to be faster than the step. One calculator jumped between all these structures, which is the likely cause of any warning on its trajectory's energy.", "known_errors": ["Against 15 barriers of small molecules on Ru, Rh, Ir and NiAl, derived from measurements (three are those of functionals that match molecular beams, one of them RPBE), the mean absolute error was 0.41 eV (46% of the mean size) in rev-vdW-DF2, 0.50 (55%) in r²SCAN+rVV10, 0.35 (39%) in optB88-vdW and 0.16 (18%) in RPBE. On average rev-vdW-DF2 put the 7 from the gas 0.56 eV (77%) too low, the 5 splittings on the surface 0.29 eV (31%) too low and the 3 recombinations 0.28 eV (22%) too high. In rev-vdW-DF2, 29 differences between them of over 0.2 eV (0.87 on average) were 58% off, and 86% had the right sign. So rev-vdW-DF2 missed our pass mark (0.2 eV and 25%, with differences under 50% off and 85% right in sign). RPBE met it. Trends between faces are barely tested. No measured case had a halogen, a precursor or a large ligand, or was on Mo or a silicide.", "A random 162 steps were searched again on PET-MAD alone, about three times as hard and from another seed. In rev-vdW-DF2 its top was over 0.1 eV lower (about 14% of a typical barrier) in 24, and that much higher in 11. Only 10 of the lower ones were converged saddles that lead to the products, and those were at most 0.5 eV lower.", "As a test of the program alone, VASP made r²SCAN+rVV10 single points on the same structures for 1099 steps of smaller fragments without spin. Its barriers differed from our DFT code's by a mean 0.004 eV (0.6% of their mean size), and by at most 0.03."], "outcome": "The top is a saddle that was converged on DFT's forces, with a negative curvature along its mode. DFT relaxations from its two sides gave the structures before and after it. Those could stop at 0.05 eV/Å, so either may be a shelf and no true minimum.", "top_above_the_reactants_eV": {"rev-vdW-DF2": 1.16, "r²SCAN+rVV10": 1.24, "optB88-vdW": 1.23, "RPBE": 1.26, "range": "0.10 eV, 8% of their mean size (0.08 eV without RPBE)"}, "reaction_energy_eV": {"rev-vdW-DF2": -0.44, "r²SCAN+rVV10": -0.48, "optB88-vdW": -0.32, "RPBE": -0.31, "range": "0.17 eV, 44% of their mean size (0.16 eV without RPBE)", "signs": "agree"}, "rates": {"about": "By transition-state theory, at kT/h over the highest in free energy of the top and the two sides, with no tunnelling, diffusion or count of equivalent paths. Where two fragments meet, a constant is per site, and is to be multiplied by both coverages. The adsorbate's atoms vibrate harmonically on a rigid slab, with imaginary modes and those under 50 cm⁻¹ raised to that, which understates the entropy of what is loosely bound.", "°C": [200, 300, 400], "forward": {"rev-vdW-DF2_zero_point_change_to_the_top_eV": -0.04, "rev-vdW-DF2_prefactor_over_the_top_at_300_°C_per_s": "2.0e+12", "log10_rate_constant_per_s": {"rev-vdW-DF2": [0.4, 2.5, 3.9], "r²SCAN+rVV10": [-0.4, 1.8, 3.4], "optB88-vdW": [-0.4, 1.8, 3.4], "RPBE": [-0.7, 1.6, 3.2], "range": [1.1, 0.9, 0.7], "range_without_RPBE": [0.8, 0.7, 0.5]}}, "backward": {"rev-vdW-DF2_zero_point_change_to_the_top_eV": -0.02, "rev-vdW-DF2_prefactor_over_the_top_at_300_°C_per_s": "3.5e+12", "log10_rate_constant_per_s": {"rev-vdW-DF2": [-4.4, -1.4, 0.7], "r²SCAN+rVV10": [-5.6, -2.4, -0.1], "optB88-vdW": [-3.9, -1.0, 1.1], "RPBE": [-4.0, -1.1, 0.9], "range": [1.7, 1.4, 1.2], "range_without_RPBE": [1.7, 1.4, 1.2]}}}, "in_rev-vdW-DF2": {"apart": {"SiClCH3*": "Si to 2 Si", "CH3*": "C to 1 Si; H to 1 Ti", "SiCl*": "Si to 4 Si and 2 Ti"}, "along_the_path": {"before": {"eV_against_the_top_on_the_structures_mesh": -1.05, "parting_C1–Si5_Å": 1.89, "bonded": "Si to 2 Si and 1 Ti"}, "top": {"eV_against_the_top_on_the_structures_mesh": 0.0, "parting_C1–Si5_Å": 2.2, "bonded": "C to 1 Si; Si to 2 Si and 1 Ti"}, "after": {"eV_against_the_top_on_the_structures_mesh": -1.06, "parting_C1–Si5_Å": 4.0, "bonded": "C to 1 Si; H to 1 Ti; Si to 2 Si and 1 Ti"}}, "at_the_top": {"bonds_to_the_slab_Å": {"C1–Si(s)": [2.16], "Si5–Si(s)": [2.33, 2.46], "Si5–Ti(s)": [2.51]}, "own_bonds_Å": {"C1–H2": 1.11, "C1–H3": 1.1, "C1–H4": 1.11, "C1–Si5": 2.2, "Si5–Cl6": 2.1}, "bader_charge_e": -0.48, "bader_charges_e": {"C1": -0.73, "H2": 0.07, "H3": 0.06, "H4": 0.07, "Si5": 0.79, "Cl6": -0.73}, "work_function_eV": {"clean": 4.95, "with_it": 4.77}, "d_band_centre_of_the_bonded_atoms_when_clean_eV": 1.01, "largest_move_of_a_slab_atom_Å": 0.22, "wavenumbers_cm-1": "246i 64 70 141 160 223 244 277 369 503 593 706 1193 1355 1364 2877 2922 3036", "structure_Å": "C1 0.00 0.00 1.74; H2 -0.23 -0.80 2.46; H3 -0.07 0.98 2.22; H4 1.06 -0.21 1.49; Si5 -2.06 -0.38 1.06; Cl6 -2.89 0.16 2.92; Si(s) -0.17 0.15 -0.42; Ti(s) -2.70 0.00 -1.33; Si(s) -2.37 -2.51 0.18"}}, "run_times": ["a search for a fragment's poses with the learned potential PET-MAD (96 atoms): 471 s on 16 vCPUs (AMD EPYC).", "a search for a step's saddles with the learned potential PET-MAD (96 atoms): 1,434 s on 16 vCPUs (Intel Xeon).", "rev-vdW-DF2 search for a saddle and its ends in our DFT code, with the learned potential PET-MAD choosing the steps (96 atoms): 1,250 s on 16 vCPUs (Intel Xeon).", "rev-vdW-DF2 relaxation of a slab in our DFT code (90 atoms): 52 s on 16 vCPUs (Intel Xeon).", "rev-vdW-DF2 single point on a slab in our DFT code, with a search for lower electronic states, 3 runs (90 to 96 atoms): 31 to 478 s each on 16 vCPUs (AMD EPYC, Intel Xeon).", "r²SCAN+rVV10 single point on a slab in our DFT code, with a search for lower electronic states, 2 runs (90 to 96 atoms): 119 to 343 s each on 16 vCPUs (AMD EPYC, Intel Xeon).", "optB88-vdW single point on a slab in our DFT code, with a search for lower electronic states, 2 runs (90 to 96 atoms): 33 to 115 s each on 16 vCPUs (AMD EPYC, Intel Xeon).", "RPBE single point on a slab in our DFT code, with a search for lower electronic states, 2 runs (90 to 96 atoms): 44 to 208 s each on 16 vCPUs (AMD EPYC, Intel Xeon).", "searches for saddles and their ends with a learned potential, and not DFT (96 atoms): 24 s on one shared H100.", "rev-vdW-DF2 force constants of an adsorbate by finite differences in our DFT code (96 atoms): 569 s on 16 vCPUs (AMD EPYC)."]}